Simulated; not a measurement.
{"material": "amorphous Ba₀.₈Nb₀.₂O₁.₃ on Si", "family": "amorphous insulators on silicon, germanium and other cubic channels", "design": {"channel": "Si", "host": "Ba", "guest": "Nb", "share": 0.2, "nitrogen": 0}, "what": "one periodic stack of amorphous Ba₀.₈Nb₀.₂O₁.₃ and Si(001), with two interfaces", "formula": "Ba32Nb8O68Si88", "method": "A stack is periodic, with two abrupt interfaces on Si(001), and has no native oxide, interlayer, hydrogen or fixed charge. The insulator has just enough extra anions to take the electrons of the faces' cut bonds. The insulator was melted and quenched between the faces by the learned potential PET-MAD, with every mass set to 25 u, under restraints that keep the channel whole, its back bonds free of anions, the anions apart and the film unpolarised. Then r²SCAN relaxed it for up to about eight steps at one k-point, with the channel's inner planes held, and lined up the two sides by the potentials at their atoms. The insulator's edges are medians over 6 cells of the glass alone, which PET-MAD quenched and r²SCAN relaxed. They are from PBE0 with 1/ε∞ of exact exchange, in one snapshot of PET-MAD's zero-point and 300 K vibrations. The channel's edges are HSE06's at r²SCAN's lattice, with the valence edge raised as spin–orbit coupling raises r²SCAN's. The code is our DFT code, but for the channel's lattice and spin–orbit shift and the glass's ε∞, which are VASP's.", "check_against_measurements": {"summary": "This method failed its check, against internal photoemission from one group on 12 channels and photoemission from seven groups on silicon. Between channels, a change in the insulator's conduction edge over the channel's valence edge was 0.68 eV off (root mean square), where 0.5 was allowed and predicting no change gives 0.70. A change of insulator was 0.69 eV off for electrons, against 0.64, and 0.87 for holes, against 0.92. Without silica, both were about twice as far off as predicting no change. Against internal photoemission, the conduction edges of insulators other than silica lay 0.5 eV too low on silicon, on average, and 0.5 eV too high on germanium. Barriers for holes were 0.7 eV too high on average, and Al₂O₃'s and HfO₂'s on silicon 0.9 to 2.3 eV too high. Nine of the alloy channels weren't compared, SiGe among them. The channel's gap, which the barrier for electrons subtracts, is unchecked, as are the density, the permittivity and the bonds.", "properties": {}}, "caveats": ["The potential feels no long-range field, and it sets where the ions near the interface end up, and so the interface's dipole. Melting eight pairs again in r²SCAN moved their mean barriers by up to 0.7 eV, and the standard errors leave that out.", "A stack has a gap if r²SCAN gives it over 0.3 eV at its one k-point. The others are averaged in, and the mean is unsound if they are the majority.", "By our own rule, a cell is partly crystallised if its cations' strongest Bragg peak is over half a perfect crystal's. Glassy ones have 0.15 to 0.4 of it, and some lie between.", "The hybrid's gaps of these glasses can miss those of real films by about 2 eV either way. Silica's is 9.9 eV against a measured 8.9 (Afanas'ev and Stesmans, 2000)."], "this_stack": {"electron_barrier_ev": 1.698, "hole_barrier_ev": 1.798, "r2scan_gap_at_one_k_point_ev": 0.382}, "mean_of_all_stacks": {"electron_barrier_ev": 1.094, "hole_barrier_ev": 2.401, "percent_with_a_gap": 80.0}, "partly_crystallised": false, "strongest_bragg_peak_of_the_cations": 0.361, "mean_atom_of_the_channel_faces": {"bonds_to_insulator_anions": 1.938, "bonds_to_insulator_cations": 0.0, "bonds_along_the_face": 0.0, "share_with_under_four_bonds": 0.062}, "largest_force_left_ev_angstrom": 0.26, "quench_ps": 14.1, "structure_from_learned_potential": {"lattice_angstrom": [[10.88, 0.0, 0.0], [0.0, 10.88, 0.0], [0.0, 0.0, 34.951]], "sites_fractional": [["Si", 0.026, 0.022, 0.3917], ["Si", 0.2352, 0.2343, 0.3822], ["Si", 0.9764, 0.4782, 0.3882], ["Si", 0.2717, 0.7725, 0.391], ["Si", 0.4818, 0.9852, 0.3879], ["Si", 0.7665, 0.2629, 0.393], ["Si", 0.5287, 0.5163, 0.3958], ["Si", 0.7355, 0.7315, 0.3897], ["Si", 0.1178, 0.3744, 0.3473], ["Si", 0.3771, 0.1217, 0.3468], ["Si", 0.1268, 0.8752, 0.351], ["Si", 0.3782, 0.6196, 0.355], ["Si", 0.6277, 0.3741, 0.3526], ["Si", 0.8761, 0.1246, 0.3522], ["Si", 0.6264, 0.874, 0.351], ["Si", 0.8728, 0.6233, 0.3496], ["Si", 0.9958, 0.2463, 0.3103], ["Si", 0.2479, 0.9976, 0.31], ["Si", 0.0004, 0.7504, 0.3122], ["Si", 0.2517, 0.502, 0.3127], ["Si", 0.5033, 0.253, 0.3117], ["Si", 0.7511, 0.0, 0.3126], ["Si", 0.4982, 0.7467, 0.3127], ["Si", 0.7479, 0.4983, 0.3113], ["Si", 0.125, 0.125, 0.2724], ["Si", 0.375, 0.375, 0.2724], ["Si", 0.125, 0.625, 0.2724], ["Si", 0.375, 0.875, 0.2724], ["Si", 0.625, 0.125, 0.2724], ["Si", 0.875, 0.375, 0.2724], ["Si", 0.625, 0.625, 0.2724], ["Si", 0.875, 0.875, 0.2724], ["Si", 0.0, 0.0, 0.2335], ["Si", 0.25, 0.25, 0.2335], ["Si", 0.0, 0.5, 0.2335], ["Si", 0.25, 0.75, 0.2335], ["Si", 0.5, 0.0, 0.2335], ["Si", 0.75, 0.25, 0.2335], ["Si", 0.5, 0.5, 0.2335], ["Si", 0.75, 0.75, 0.2335], ["Si", 0.125, 0.375, 0.1946], ["Si", 0.375, 0.125, 0.1946], ["Si", 0.125, 0.875, 0.1946], ["Si", 0.375, 0.625, 0.1946], ["Si", 0.625, 0.375, 0.1946], ["Si", 0.875, 0.125, 0.1946], ["Si", 0.625, 0.875, 0.1946], ["Si", 0.875, 0.625, 0.1946], ["Si", 0.0, 0.25, 0.1556], ["Si", 0.25, 0.0, 0.1556], ["Si", 0.0, 0.75, 0.1556], ["Si", 0.25, 0.5, 0.1556], ["Si", 0.5, 0.25, 0.1556], ["Si", 0.75, 0.0, 0.1556], ["Si", 0.5, 0.75, 0.1556], ["Si", 0.75, 0.5, 0.1556], ["Si", 0.125, 0.125, 0.1167], ["Si", 0.375, 0.375, 0.1167], ["Si", 0.125, 0.625, 0.1167], ["Si", 0.375, 0.875, 0.1167], ["Si", 0.625, 0.125, 0.1167], ["Si", 0.875, 0.375, 0.1167], ["Si", 0.625, 0.625, 0.1167], ["Si", 0.875, 0.875, 0.1167], ["Si", 0.0012, 0.9988, 0.0782], ["Si", 0.249, 0.2509, 0.078], ["Si", 0.0002, 0.4998, 0.0767], ["Si", 0.2488, 0.7506, 0.0776], ["Si", 0.4999, 0.0002, 0.0768], ["Si", 0.7507, 0.2491, 0.0775], ["Si", 0.5015, 0.4973, 0.0785], ["Si", 0.7497, 0.7502, 0.0772], ["Si", 0.1252, 0.3741, 0.0376], ["Si", 0.3723, 0.1251, 0.0387], ["Si", 0.1248, 0.8743, 0.0383], ["Si", 0.3723, 0.6207, 0.0407], ["Si", 0.6264, 0.3729, 0.0386], ["Si", 0.8761, 0.1234, 0.0394], ["Si", 0.6252, 0.8764, 0.0372], ["Si", 0.8745, 0.6238, 0.0375], ["Si", 0.016, 0.229, 0.0001], ["Si", 0.2283, 0.0195, 0.9994], ["Si", 0.9811, 0.7682, 0.9997], ["Si", 0.2715, 0.4804, 0.9994], ["Si", 0.4812, 0.2673, 0.0005], ["Si", 0.7744, 0.9824, 0.9992], ["Si", 0.5131, 0.7256, 0.0028], ["Si", 0.7285, 0.5181, 0.9993], ["O", 0.1657, 0.566, 0.6772], ["Ba", 0.239, 0.6207, 0.6059], ["O", 0.4441, 0.5838, 0.6386], ["Ba", 0.7238, 0.9659, 0.8298], ["O", 0.289, 0.3025, 0.4184], ["O", 0.1235, 0.3631, 0.8804], ["O", 0.6069, 0.1754, 0.8061], ["Ba", 0.8854, 0.7845, 0.5696], ["O", 0.7389, 0.0313, 0.9573], ["Nb", 0.5069, 0.2535, 0.8427], ["O", 0.1064, 0.253, 0.6488], ["O", 0.4646, 0.8486, 0.8064], ["O", 0.8431, 0.3393, 0.5956], ["O", 0.7898, 0.7746, 0.43], ["Ba", 0.0807, 0.3108, 0.4603], ["O", 0.8698, 0.8021, 0.8578], ["O", 0.4813, 0.0197, 0.6698], ["O", 0.2491, 0.1946, 0.4954], ["Ba", 0.9908, 0.4386, 0.6579], ["Nb", 0.8959, 0.4591, 0.5534], ["O", 0.2322, 0.5221, 0.9569], ["O", 0.9008, 0.9102, 0.7897], ["O", 0.5973, 0.108, 0.5133], ["Ba", 0.5174, 0.5352, 0.9242], ["O", 0.6135, 0.7106, 0.8782], ["O", 0.2144, 0.9774, 0.7166], ["Ba", 0.2675, 0.999, 0.8422], ["O", 0.0126, 0.6432, 0.807], ["Nb", 0.5004, 0.6433, 0.757], ["Ba", 0.1813, 0.2283, 0.5623], ["O", 0.0342, 0.5277, 0.4269], ["O", 0.6179, 0.6202, 0.9926], ["O", 0.141, 0.8852, 0.7919], ["O", 0.4536, 0.1377, 0.8782], ["O", 0.1495, 0.8309, 0.6146], ["O", 0.3189, 0.0379, 0.5746], ["Nb", 0.2029, 0.9078, 0.5688], ["Ba", 0.7363, 0.9939, 0.4651], ["Ba", 0.3649, 0.43, 0.6854], ["O", 0.1242, 0.1268, 0.9884], ["O", 0.8597, 0.1249, 0.8707], ["Nb", 0.0097, 0.8071, 0.8221], ["O", 0.2162, 0.7506, 0.4322], ["Ba", 0.9962, 0.4945, 0.9315], ["O", 0.0307, 0.2411, 0.8092], ["O", 0.5848, 0.3798, 0.8698], ["O", 0.3634, 0.6142, 0.8631], ["O", 0.7153, 0.4668, 0.5448], ["Ba", 0.0403, 0.0617, 0.7571], ["Ba", 0.7814, 0.5768, 0.8434], ["O", 0.9668, 0.2791, 0.9599], ["Ba", 0.0097, 0.7316, 0.4637], ["Ba", 0.4294, 0.0093, 0.7431], ["O", 0.1245, 0.8677, 0.5218], ["Ba", 0.4658, 0.2493, 0.4634], ["O", 0.9026, 0.5977, 0.518], ["O", 0.4569, 0.7569, 0.9615], ["O", 0.5097, 0.4697, 0.4384], ["O", 0.6289, 0.6298, 0.4004], ["Ba", 0.6632, 0.3106, 0.746], ["O", 0.0682, 0.0387, 0.5812], ["O", 0.1041, 0.1193, 0.8841], ["Ba", 0.2536, 0.2371, 0.9252], ["O", 0.5683, 0.521, 0.727], ["Nb", 0.4732, 0.7396, 0.8491], ["O", 0.9973, 0.3481, 0.5283], ["Nb", 0.5814, 0.1622, 0.6606], ["O", 0.8784, 0.3683, 0.4012], ["O", 0.7169, 0.83, 0.5171], ["O", 0.2779, 0.9781, 0.9581], ["Nb", 0.996, 0.2435, 0.8608], ["O", 0.9921, 0.9783, 0.4342], ["Ba", 0.2398, 0.0635, 0.6512], ["O", 0.368, 0.3001, 0.8174], ["O", 0.4992, 0.2228, 0.711], ["O", 0.5208, 0.2177, 0.9592], ["O", 0.1121, 0.8371, 0.8669], ["O", 0.7369, 0.2086, 0.6835], ["Ba", 0.1768, 0.7415, 0.7265], ["O", 0.1357, 0.1282, 0.3998], ["Ba", 0.7417, 0.2541, 0.9243], ["Ba", 0.2087, 0.4784, 0.8207], ["O", 0.5805, 0.6271, 0.8047], ["O", 0.0275, 0.7253, 0.9583], ["O", 0.5242, 0.044, 0.4275], ["O", 0.507, 0.2877, 0.6324], ["O", 0.4045, 0.8593, 0.8818], ["Ba", 0.5117, 0.9785, 0.9366], ["O", 0.7597, 0.476, 0.9562], ["O", 0.3746, 0.8833, 0.3984], ["O", 0.708, 0.7351, 0.612], ["O", 0.3368, 0.597, 0.7603], ["O", 0.8829, 0.3779, 0.8739], ["Ba", 0.6545, 0.5177, 0.6185], ["O", 0.5063, 0.7842, 0.7271], ["O", 0.9816, 0.5506, 0.5915], ["O", 0.6603, 0.0852, 0.6162], ["Ba", 0.5467, 0.9259, 0.5579], ["Ba", 0.6832, 0.6238, 0.4875], ["Ba", 0.2416, 0.9827, 0.4665], ["O", 0.3797, 0.3768, 0.9892], ["Ba", 0.9577, 0.9504, 0.9136], ["O", 0.88, 0.8774, 0.9902], ["Ba", 0.6254, 0.2532, 0.5637], ["Ba", 0.5371, 0.7949, 0.6532], ["O", 0.3388, 0.7931, 0.5643], ["Ba", 0.9008, 0.1352, 0.6238], ["Ba", 0.2428, 0.7492, 0.9256]]}, "structure_after_r2scan": {"lattice_angstrom": [[10.88, 0.0, 0.0], [0.0, 10.88, 0.0], [0.0, 0.0, 34.951]], "sites_fractional": [["Si", 0.0254, 0.0263, 0.3936], ["Si", 0.2341, 0.2378, 0.3839], ["Si", 0.9774, 0.4846, 0.3883], ["Si", 0.2714, 0.7771, 0.3943], ["Si", 0.4807, 0.9894, 0.3887], ["Si", 0.768, 0.2682, 0.3984], ["Si", 0.5299, 0.5174, 0.3962], ["Si", 0.7358, 0.7337, 0.3893], ["Si", 0.1183, 0.3773, 0.3477], ["Si", 0.376, 0.1256, 0.3474], ["Si", 0.1251, 0.8768, 0.3519], ["Si", 0.3755, 0.6217, 0.3555], ["Si", 0.6311, 0.3707, 0.3526], ["Si", 0.8721, 0.1292, 0.3529], ["Si", 0.626, 0.8778, 0.351], ["Si", 0.8734, 0.6262, 0.3489], ["Si", 0.9963, 0.247, 0.3113], ["Si", 0.2484, 0.9983, 0.3112], ["Si", 0.0017, 0.7519, 0.312], ["Si", 0.2518, 0.5028, 0.3128], ["Si", 0.5037, 0.2536, 0.3118], ["Si", 0.7522, 0.0018, 0.3126], ["Si", 0.4981, 0.7476, 0.3136], ["Si", 0.7476, 0.4983, 0.3118], ["Si", 0.125, 0.125, 0.2724], ["Si", 0.375, 0.375, 0.2724], ["Si", 0.125, 0.625, 0.2724], ["Si", 0.375, 0.875, 0.2724], ["Si", 0.625, 0.125, 0.2724], ["Si", 0.875, 0.375, 0.2724], ["Si", 0.625, 0.625, 0.2724], ["Si", 0.875, 0.875, 0.2724], ["Si", 0.0, 0.0, 0.2335], ["Si", 0.25, 0.25, 0.2335], ["Si", 0.0, 0.5, 0.2335], ["Si", 0.25, 0.75, 0.2335], ["Si", 0.5, 0.0, 0.2335], ["Si", 0.75, 0.25, 0.2335], ["Si", 0.5, 0.5, 0.2335], ["Si", 0.75, 0.75, 0.2335], ["Si", 0.125, 0.375, 0.1946], ["Si", 0.375, 0.125, 0.1946], ["Si", 0.125, 0.875, 0.1946], ["Si", 0.375, 0.625, 0.1946], ["Si", 0.625, 0.375, 0.1946], ["Si", 0.875, 0.125, 0.1946], ["Si", 0.625, 0.875, 0.1946], ["Si", 0.875, 0.625, 0.1946], ["Si", 0.0, 0.25, 0.1556], ["Si", 0.25, 0.0, 0.1556], ["Si", 0.0, 0.75, 0.1556], ["Si", 0.25, 0.5, 0.1556], ["Si", 0.5, 0.25, 0.1556], ["Si", 0.75, 0.0, 0.1556], ["Si", 0.5, 0.75, 0.1556], ["Si", 0.75, 0.5, 0.1556], ["Si", 0.125, 0.125, 0.1167], ["Si", 0.375, 0.375, 0.1167], ["Si", 0.125, 0.625, 0.1167], ["Si", 0.375, 0.875, 0.1167], ["Si", 0.625, 0.125, 0.1167], ["Si", 0.875, 0.375, 0.1167], ["Si", 0.625, 0.625, 0.1167], ["Si", 0.875, 0.875, 0.1167], ["Si", 0.0014, 0.9992, 0.0781], ["Si", 0.2497, 0.2499, 0.0778], ["Si", 0.0006, 0.4993, 0.0768], ["Si", 0.2489, 0.7508, 0.0779], ["Si", 0.4999, 0.0002, 0.0767], ["Si", 0.7511, 0.2486, 0.0775], ["Si", 0.5008, 0.4969, 0.0784], ["Si", 0.7501, 0.7495, 0.0769], ["Si", 0.1248, 0.3728, 0.0378], ["Si", 0.3719, 0.1238, 0.038], ["Si", 0.1255, 0.8745, 0.0383], ["Si", 0.371, 0.621, 0.0408], ["Si", 0.6251, 0.3705, 0.0386], ["Si", 0.876, 0.1235, 0.0391], ["Si", 0.6243, 0.8758, 0.0371], ["Si", 0.8756, 0.6226, 0.0372], ["Si", 0.0167, 0.2281, 0.9995], ["Si", 0.2275, 0.0182, 0.9984], ["Si", 0.9827, 0.7691, 0.9998], ["Si", 0.2703, 0.4803, 0.9997], ["Si", 0.4793, 0.2672, 0.9997], ["Si", 0.7748, 0.981, 0.9995], ["Si", 0.5127, 0.7236, 0.0028], ["Si", 0.7269, 0.5158, 0.0001], ["O", 0.157, 0.6003, 0.6748], ["Ba", 0.2186, 0.637, 0.603], ["O", 0.4218, 0.5836, 0.631], ["Ba", 0.7224, 0.9691, 0.8331], ["O", 0.2885, 0.3064, 0.42], ["O", 0.1167, 0.3767, 0.8808], ["O", 0.5919, 0.1922, 0.7976], ["Ba", 0.8695, 0.8087, 0.5686], ["O", 0.7384, 0.0302, 0.9576], ["Nb", 0.52, 0.2447, 0.8437], ["O", 0.1377, 0.3125, 0.6481], ["O", 0.4606, 0.8373, 0.8024], ["O", 0.8638, 0.3549, 0.5961], ["O", 0.7894, 0.7762, 0.4297], ["Ba", 0.0874, 0.3293, 0.4628], ["O", 0.8708, 0.8058, 0.8592], ["O", 0.5027, 0.0384, 0.6716], ["O", 0.2417, 0.2007, 0.4983], ["Ba", 0.9851, 0.4701, 0.6606], ["Nb", 0.8995, 0.4858, 0.5564], ["O", 0.2272, 0.5196, 0.9572], ["O", 0.8984, 0.9093, 0.7908], ["O", 0.6087, 0.1247, 0.5126], ["Ba", 0.524, 0.5342, 0.9239], ["O", 0.614, 0.7018, 0.8753], ["O", 0.22, 0.0291, 0.7215], ["Ba", 0.27, 0.9999, 0.8414], ["O", 0.011, 0.6415, 0.8101], ["Nb", 0.4818, 0.6592, 0.7537], ["Ba", 0.1859, 0.2515, 0.5665], ["O", 0.0349, 0.5389, 0.4266], ["O", 0.6188, 0.6198, 0.9928], ["O", 0.1386, 0.8881, 0.7919], ["O", 0.5421, 0.1114, 0.8755], ["O", 0.2153, 0.8665, 0.6312], ["O", 0.3336, 0.0627, 0.577], ["Nb", 0.2197, 0.933, 0.5798], ["Ba", 0.7358, 0.0032, 0.4631], ["Ba", 0.3455, 0.4448, 0.6817], ["O", 0.1233, 0.1249, 0.9872], ["O", 0.864, 0.1294, 0.8689], ["Nb", 0.0088, 0.8079, 0.8228], ["O", 0.2212, 0.7582, 0.4363], ["Ba", 0.9878, 0.5008, 0.9327], ["O", 0.032, 0.2627, 0.809], ["O", 0.5906, 0.3803, 0.8676], ["O", 0.3621, 0.6107, 0.8618], ["O", 0.7217, 0.4812, 0.5465], ["Ba", 0.0339, 0.0723, 0.7613], ["Ba", 0.781, 0.5762, 0.8406], ["O", 0.9691, 0.2786, 0.959], ["Ba", 0.006, 0.7389, 0.4643], ["Ba", 0.443, 0.0341, 0.744], ["O", 0.1223, 0.8859, 0.5361], ["Ba", 0.4678, 0.253, 0.4647], ["O", 0.9009, 0.6226, 0.52], ["O", 0.4571, 0.7519, 0.961], ["O", 0.5122, 0.4746, 0.4392], ["O", 0.6303, 0.6301, 0.3981], ["Ba", 0.6533, 0.3514, 0.7449], ["O", 0.0889, 0.0585, 0.5965], ["O", 0.1066, 0.1302, 0.8826], ["Ba", 0.2479, 0.2532, 0.9244], ["O", 0.5648, 0.5606, 0.7192], ["Nb", 0.4729, 0.7332, 0.8466], ["O", 0.0224, 0.3936, 0.5318], ["Nb", 0.5928, 0.1849, 0.6615], ["O", 0.88, 0.3758, 0.4018], ["O", 0.717, 0.8416, 0.515], ["O", 0.2754, 0.9745, 0.9569], ["Nb", 0.9947, 0.2538, 0.8606], ["O", 0.9931, 0.9816, 0.4362], ["Ba", 0.2615, 0.1122, 0.6567], ["O", 0.3525, 0.2628, 0.8381], ["O", 0.4968, 0.251, 0.7091], ["O", 0.5149, 0.219, 0.9576], ["O", 0.1128, 0.8431, 0.8669], ["O", 0.7427, 0.2416, 0.6866], ["Ba", 0.1949, 0.7792, 0.72], ["O", 0.1337, 0.1326, 0.4001], ["Ba", 0.7384, 0.2496, 0.9238], ["Ba", 0.2082, 0.4732, 0.8201], ["O", 0.5705, 0.6226, 0.8001], ["O", 0.0315, 0.7291, 0.9582], ["O", 0.5226, 0.0478, 0.4285], ["O", 0.5128, 0.2992, 0.6306], ["O", 0.4104, 0.8566, 0.8792], ["Ba", 0.5122, 0.9746, 0.938], ["O", 0.7552, 0.4719, 0.9568], ["O", 0.3763, 0.885, 0.3981], ["O", 0.6664, 0.7667, 0.6063], ["O", 0.3307, 0.5842, 0.7569], ["O", 0.8777, 0.3817, 0.8744], ["Ba", 0.6397, 0.5466, 0.6186], ["O", 0.4442, 0.7972, 0.7228], ["O", 0.9571, 0.5906, 0.5962], ["O", 0.6858, 0.1125, 0.6194], ["Ba", 0.5535, 0.9392, 0.558], ["Ba", 0.6804, 0.6325, 0.4879], ["Ba", 0.234, 0.9865, 0.4757], ["O", 0.3805, 0.3795, 0.9892], ["Ba", 0.9656, 0.9579, 0.9146], ["O", 0.8807, 0.8769, 0.99], ["Ba", 0.6432, 0.2651, 0.5646], ["Ba", 0.4758, 0.813, 0.646], ["O", 0.348, 0.8134, 0.5685], ["Ba", 0.9126, 0.1642, 0.6322], ["Ba", 0.2447, 0.7452, 0.9243]]}, "definitions": "The barrier for holes is the channel's valence edge less the insulator's, and that for electrons is the insulator's conduction edge less the channel's. By our own rule, the glass's valence edge passes over one filled level for every 20 anions, which in oxides usually puts it 0.2 to 0.7 eV under the highest, and with nitrogen can put it further. Its conduction edge passes over up to as many empty levels that are spread over fewer than ten atoms.", "run_times": ["r²SCAN and HSE06 on the channel's crystal in our DFT code (8 atoms): 26 s on 16 vCPUs (Intel Xeon).", "melt, quench and vibrations of the glass with PET-MAD, 6 runs (92 atoms): 1,132 to 1,307 s each on 4 vCPUs (Intel Xeon).", "r²SCAN relaxation of the glass in our DFT code, 6 runs (92 atoms): 484 to 1,802 s each on 16 vCPUs (Intel Xeon).", "levels of the glass in our DFT code, once with HSE06 and twice with dielectric-dependent PBE0, 6 runs (92 atoms): 371 to 509 s each on 16 vCPUs (Intel Xeon).", "melt and quench of the insulator on the channel with PET-MAD, 10 runs (196 atoms): 357 to 986 s each on 16 vCPUs (AMD EPYC, Intel Xeon).", "r²SCAN relaxation of the stack in our DFT code, 10 runs (196 atoms): 131 to 305 s each on 16 vCPUs (Intel Xeon)."]}